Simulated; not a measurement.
{"formula": "MgCd3S4", "space_group": "P-43m", "property": "doping limits", "method": {"name": "r²SCAN+rVV10 supercells of the charged native defects, at one k-point, corrected for their size, and set against HSE06's band edges", "program": "VASP 6.6.1, with our DFT code for the band edges and the permittivity, and pydefect 0.10.1 for the correction", "known_error": "Where two crystals' limits differed by 0.75 eV or more, the one with the lower value had reached the higher measured carrier density in 26 of 26 p-type pairs, mostly against three oxides, and 36 of 47 n-type ones, and in wide gaps the limits can be too hopeful by 0.7 eV or more."}, "notes": ["The limits are from vacancies of Mg, Cd and S; interstitial Mg, Cd and S; the antisites S on Mg, S on Cd, Mg on S and Cd on S. Net charges are in brackets, with any spin. With its electrons paired, each is taken at its usual charges, or, if it has none, at growing charges of both signs, up to one that is too great for it, and beyond 4 only as far as its ions' full charges lead. Unpaired electrons are tried where one of those states has a level for them. A listed state needn't be the defect's stable one anywhere in the gap, and at a high charge may include carriers that the host traps beside it. The supercell has 48 atoms, and its images lie 10.0 Å apart. There, at one mean-value k-point, away from Γ, VASP relaxed 60 defect structures with PBEsol, and then, with r²SCAN+rVV10, each defect's best at each charge that it held. A relaxation stops, often at its first step in the second functional, once it is predicted to gain under 4 meV more in the first or 8 meV in the second, and that gain is counted. One that runs out of steps may have up to 50 meV left. The size correction (after Kumagai and Oba) uses a static permittivity of 8.1.", "A limit is the Fermi level at which the first of these native defects costs nothing, and says nothing of whether a dopant dissolves or is shallow.", "The remaining notes are on the crystal's structure and ground state.", "The gap in r²SCAN+rVV10 is typically 20 to 30% too narrow, by our tests."], "structure": {"cell": {"a": 5.798}, "sites": [["Mg", "1a", 0, 0, 0], ["Cd", "3c", 0, 0.5, 0.5], ["S", "4e", 0.2435, 0.2435, 0.2435]], "relaxed_in": "r²SCAN+rVV10", "starting_structure": "a calculated one from the Alexandria database"}, "values": {"host_band_gap_eV": 2.7, "p_type_limit_above_valence_band_eV": 0.17, "n_type_limit_below_conduction_band_eV": -0.59, "growth_for_these_limits": "the best for each doping"}, "ground_state": {"method": "r²SCAN+rVV10", "program": "our DFT code", "energy_above_hull_meV_per_atom": 17, "magnetic_order": "none"}, "notes_on_the_results": {"notes": ["Aligned by the mean electrostatic potential, HSE06's valence-band top lies 0.38 eV below r²SCAN+rVV10's, and its conduction-band bottom 0.22 eV above r²SCAN+rVV10's, whose gap is 2.09 eV with the supercell's settings. The chemical potentials are bounded by the crystal's competing phases, calculated in our DFT code with r²SCAN+rVV10 at 0 K. Any lower form of its own formula is ignored. These energies put the crystal 17 meV per atom above its competing phases of other formulas, which is within the functional's error, so it is taken as level with them, which narrows the chemical potentials' range or fixes them.", "p-type limit: 0.17 eV, counted from the valence-band top into the gap. With the Fermi level there, interstitial Mg (2+) costs nothing. This is with chemical potentials, counted from the elements at 0 K, of −3.40 eV for Mg, −1.57 eV for Cd and 0.00 eV for S, in equilibrium with elemental S, solid CdS from the Materials Project and solid MgS from the Materials Project.", "In that growth, with the Fermi level at the valence-band top, the formation energies, in the order in which the donors would pin it, are −0.33 eV for interstitial Mg (2+), −0.03 eV for interstitial Cd (2+), 0.57 eV for the S vacancy (2+), 1.01 eV for S on Mg (3+, spin 1/2), 1.55 eV for Mg on S (4+), 0.83 eV for S on Mg (2+), 1.90 eV for S on Mg (4+), 1.77 eV for S on Cd (3+, spin 1/2), 2.40 eV for S on Cd (4+), 2.49 eV for Cd on S (4+), 1.25 eV for S on Cd (2+), 2.34 eV for Cd on S (3+, spin 1/2), 2.71 eV for Mg on S (3+, spin 1/2), 1.19 eV for S on Mg (+, spin 1/2), 2.40 eV for Cd on S (2+), 1.51 eV for S on Cd (+, spin 1/2), 3.21 eV for Mg on S (2+), 2.32 eV for the S vacancy (+, spin 1/2), 2.41 eV for interstitial Cd (+, spin 1/2), 2.80 eV for interstitial Mg (+, spin 1/2), 4.29 eV for Cd on S (+, spin 1/2) and 5.25 eV for Mg on S (+, spin 1/2). Where a defect costs more at a greater charge, by these energies it never takes that charge with the Fermi level in the gap. Interstitial Mg (2+) has 4 S at 2.43 Å.", "n-type limit: −0.59 eV, counted from the conduction-band bottom into the gap, and so inside the band. Only with the Fermi level there would the Mg vacancy (2−) cost nothing. This is with chemical potentials, counted from the elements at 0 K, of −1.83 eV for Mg, 0.00 eV for Cd and −1.57 eV for S, in equilibrium with elemental Cd, solid CdS from the Materials Project and solid MgS from the Materials Project.", "In that growth, with the Fermi level at the conduction-band bottom, the formation energies, in the order in which the acceptors would pin it, are 1.17 eV for the Mg vacancy (2−), 1.36 eV for the Cd vacancy (2−), 2.44 eV for the S vacancy (2−), 3.29 eV for interstitial S (2−), 7.15 eV for Cd on S (4−), 1.89 eV for the S vacancy (−, spin 1/2), 5.69 eV for Cd on S (3−, spin 1/2), 3.99 eV for S on Mg (2−), 4.21 eV for Cd on S (2−), 8.50 eV for Mg on S (4−), 6.86 eV for Mg on S (3−, spin 1/2), 5.38 eV for Mg on S (2−), 2.71 eV for the Mg vacancy (−, spin 1/2), 2.87 eV for the Cd vacancy (−, spin 1/2), 3.45 eV for Cd on S (−, spin 1/2), 3.62 eV for interstitial S (−, spin 1/2), 4.50 eV for S on Mg (−, spin 1/2) and 4.65 eV for Mg on S (−, spin 1/2). Where a defect costs more at a greater charge, by these energies it never takes that charge with the Fermi level in the gap. Around the Mg vacancy (2−), its 4 nearest S (at first 2.45 Å away) move about 0.1 Å inwards.", "HSE06 often falls short in a gap this wide. DD-RSH-CAM, a hybrid whose exact exchange follows the crystal's screening in r²SCAN, puts the band edges 3.4 eV apart, by our DFT code and without spin–orbit coupling. With its edges in place of HSE06's, the same defects would give a p-type limit of 0.60 eV and an n-type limit of −0.34 eV. In our tests on four oxides and nitrides, published n-type limits lay within about 0.2 eV of DD-RSH-CAM's, and three p-type ones between the two hybrids'.", "S on Mg (4−) and S on Mg (3−) are left out, since each doesn't hold that charge here, and gives electrons to the conduction band or to distant atoms. Whether a defect holds a charge was tested only in PBEsol or r²SCAN, so a state that is left out might be held with the Fermi level between r²SCAN's band edge and HSE06's. The n-type limit lies beyond r²SCAN's own band edge, so such a state could pin the Fermi level sooner. A hole or an electron in a wide orbital that is made of a band's own states is taken to move with that band's edge from r²SCAN to HSE06. The formation energies above include that change, which is 0.22 eV for interstitial Mg (+, spin 1/2)."]}, "run_times": {"this_property": ["Our DFT code, r²SCAN single point, 2 runs (8 atoms): 6 s (54 k-points) and 8 s (256 k-points) on 4 vCPUs (AMD EPYC).", "Our DFT code, r²SCAN single point with band energies, 3 runs (8 atoms): from 7 s (54 k-points, bands at 2 k-points) to 9 s (54 k-points, bands at 19 k-points) on 4 vCPUs (AMD EPYC), summing to 24 s.", "Our DFT code, HSE06 single point (8 atoms, 54 k-points): 14 s on 16 vCPUs (AMD EPYC).", "Our DFT code, r²SCAN DFPT Γ-point phonons, permittivity and Born charges with their ground state (8 atoms, 5×5×5 k-mesh, further k-points of its own for the field's response): 25 s on 16 vCPUs (AMD EPYC).", "pydefect, finite-size charge corrections, 100 runs: 1 to 4 s each on 4 vCPUs, summing to 3.7 min.", "Our DFT code, r²SCAN DFPT permittivity and Born charges with their ground state (8 atoms, 5×5×5 k-mesh, further k-points of its own for the field's response): 27 s on 4 vCPUs (AMD EPYC).", "Our DFT code, RPA@r²SCAN dielectric matrix at one q-point with its ground state (8 atoms, 4 k-points, 813 empty bands, 150 eV screening cutoff): 10 s on 16 vCPUs (AMD EPYC).", "Our DFT code, DD-RSH-CAM single point (8 atoms, 54 k-points): 20 s on 16 vCPUs (AMD EPYC).", "Its runs, timed or not, include those on the perfect crystal, and any on an element, but not those behind its hull of competing phases."]}}